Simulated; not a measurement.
{"step": "N2H4* + Cl* → NH2NH* + HCl*", "face": "Cu(111)", "about": "Part of a network of reactions for the thermal atomic layer deposition of Cu on itself. The slab was cut from the crystal at rev-vdW-DF2's lattice (a = 3.608 Å), and is 6.2 Å thick, with its lowest 50% of atoms held. In rev-vdW-DF2's tests of this slab with Cl, CO and an adatom, a finer k-mesh than the energies' moved an energy of adsorption by up to 0.02 eV (1.4%), a wider cell (where the site was the same) by 0.03 eV (2.2%), and more held layers by 0.04 eV (3.0%), where the percentages are of those energies' mean size.", "method": "Plane-wave PAW DFT in our DFT code. rev-vdW-DF2 made the structures and vibrations, from starts that learned potentials proposed, and r²SCAN+rVV10, optB88-vdW and RPBE are single points on those structures. optB88-vdW is close kin to rev-vdW-DF2, so their agreement shows little, and RPBE has no dispersion, so it binds large fragments too weakly. A star marks what is adsorbed. Each fragment is alone in its cell on a clean face, where a film that grows is crowded and rough. Energies are electronic, with no zero-point energy unless they say so. The slab is Cu64, with its lowest 32 atoms held, in a cell of 0.90 nm² by 22.5 Å, with a dipole correction. Its k-mesh is 2×2 shifted for structures and 4×4 shifted for energies, which are extrapolated from a Gaussian smearing of 0.2 eV. Each energy had a search for lower electronic states. rev-vdW-DF2's also tested for a magnet, and the other methods have spin only where it found one. Wavenumbers are with the slab held still, so by the reduced mass the stretch of a bond to one of its atoms is too low, by up to about half where that atom is much the lighter. Reactants and products are each at their lowest found, and apart, from runs that aren't among those timed here. Atoms count as bonded within 1.22 times the sum of their covalent radii plus 0.1 Å, and hollows of different stacking aren't told apart.", "search": "The learned potential PET-MAD began 18 scans and 40 guesses with the bonds half made, and refined the lowest, which it also tried at 24 other places. Another learned potential climbed from 32 copies of the lowest tops. DFT tried 3 of the lowest paths, and a lower one may exist. Moves between sites and conformers are taken to be faster than the step. One calculator jumped between all these structures, which is the likely cause of any warning on its trajectory's energy.", "known_errors": ["Against 15 barriers of small molecules on Ru, Rh, Ir and NiAl, derived from measurements (three are those of functionals that match molecular beams, one of them RPBE), the mean absolute error was 0.41 eV (46% of the mean size) in rev-vdW-DF2, 0.50 (55%) in r²SCAN+rVV10, 0.35 (39%) in optB88-vdW and 0.16 (18%) in RPBE. On average rev-vdW-DF2 put the 7 from the gas 0.56 eV (77%) too low, the 5 splittings on the surface 0.29 eV (31%) too low and the 3 recombinations 0.28 eV (22%) too high. In rev-vdW-DF2, 29 differences between them of over 0.2 eV (0.87 on average) were 58% off, and 86% had the right sign. So rev-vdW-DF2 missed our pass mark (0.2 eV and 25%, with differences under 50% off and 85% right in sign). RPBE met it. Trends between faces are barely tested. No measured case had a halogen, a precursor or a large ligand, or was on Mo or a silicide.", "A random 162 steps were searched again on PET-MAD alone, about three times as hard and from another seed. In rev-vdW-DF2 its top was over 0.1 eV lower (about 14% of a typical barrier) in 24, and that much higher in 11. Only 10 of the lower ones were converged saddles that lead to the products, and those were at most 0.5 eV lower.", "As a test of the program alone, VASP made r²SCAN+rVV10 single points on the same structures for 1099 steps of smaller fragments without spin. Its barriers differed from our DFT code's by a mean 0.004 eV (0.6% of their mean size), and by at most 0.03."], "outcome": "The top is a saddle that was converged on DFT's forces, with a negative curvature along its mode. DFT relaxations from its two sides gave the structures before and after it. Those could stop at 0.05 eV/Å, so either may be a shelf and no true minimum.", "top_above_the_reactants_eV": {"rev-vdW-DF2": 1.13, "r²SCAN+rVV10": 1.24, "optB88-vdW": 1.15, "RPBE": 1.25, "range": "0.12 eV, 10% of their mean size (0.11 eV without RPBE)"}, "reaction_energy_eV": {"rev-vdW-DF2": 1.19, "r²SCAN+rVV10": 1.31, "optB88-vdW": 1.2, "RPBE": 1.18, "range": "0.13 eV, 11% of their mean size (0.12 eV without RPBE)", "signs": "agree"}, "rates": {"about": "By transition-state theory, at kT/h over the highest in free energy of the top and the two sides, with no tunnelling, diffusion or count of equivalent paths. Where two fragments meet, a constant is per site, and is to be multiplied by both coverages. The adsorbate's atoms vibrate harmonically on a rigid slab, with imaginary modes and those under 50 cm⁻¹ raised to that, which understates the entropy of what is loosely bound.", "°C": [200, 300, 400], "forward": {"rev-vdW-DF2_zero_point_change_to_the_top_eV": -0.14, "rev-vdW-DF2_prefactor_over_the_top_at_300_°C_per_s": "5.0e+11", "log10_rate_constant_per_s": {"rev-vdW-DF2": [1.1, 2.9, 4.2], "r²SCAN+rVV10": [-0.1, 2.0, 3.4], "optB88-vdW": [0.9, 2.8, 4.1], "RPBE": [-0.2, 1.9, 3.3], "range": [1.3, 1.0, 0.9], "range_without_RPBE": [1.2, 0.9, 0.8]}}, "backward": {"rev-vdW-DF2_zero_point_change_to_the_top_eV": 0.02, "rev-vdW-DF2_prefactor_over_the_top_at_300_°C_per_s": "3.4e+11", "log10_rate_constant_per_s": {"rev-vdW-DF2": [11.9, 11.8, 11.7], "r²SCAN+rVV10": [12.2, 12.0, 11.9], "optB88-vdW": [12.0, 11.9, 11.8], "RPBE": [10.6, 10.7, 10.8], "range": [1.6, 1.3, 1.1], "range_without_RPBE": [0.3, 0.2, 0.2]}}}, "in_rev-vdW-DF2": {"apart": {"N2H4*": "N to 1 Cu", "Cl*": "Cl to 3 Cu", "HCl*": "no bond to the slab", "NH2NH*": "N to 2 Cu; N to 1 Cu"}, "along_the_path": {"before": {"eV_against_the_top_on_the_structures_mesh": -1.32, "parting_N1–H3_Å": 1.03, "forming_H3–Cl7_Å": 2.54, "bonded": "N to 1 Cu (×2); Cl to 3 Cu"}, "top": {"eV_against_the_top_on_the_structures_mesh": 0.0, "parting_N1–H3_Å": 1.72, "forming_H3–Cl7_Å": 1.38, "bonded": "N to 2 Cu; N to 1 Cu"}, "after": {"eV_against_the_top_on_the_structures_mesh": -0.14, "parting_N1–H3_Å": 3.74, "forming_H3–Cl7_Å": 1.34, "bonded": "N to 2 Cu; N to 1 Cu"}}, "at_the_top": {"bonds_to_the_slab_Å": {"N1–Cu(s)": [2.08, 2.09], "N4–Cu(s)": [2.07]}, "own_bonds_Å": {"N1–H2": 1.03, "N1–N4": 1.46, "N4–H5": 1.03, "N4–H6": 1.03, "H3–Cl7": 1.38}, "bader_charge_e": -0.47, "bader_charges_e": {"N1": -0.77, "H2": 0.35, "H3": 0.34, "N4": -0.7, "H5": 0.37, "H6": 0.37, "Cl7": -0.44}, "work_function_eV": {"clean": 5.02, "with_it": 4.43}, "d_band_centre_of_the_bonded_atoms_when_clean_eV": -2.44, "largest_move_of_a_slab_atom_Å": 0.14, "wavenumbers_cm-1": "100i 29 47 152 184 205 300 337 526 575 805 864 895 1067 1212 1305 1568 1779 3256 3291 3360", "structure_Å": "N1 0.00 0.00 1.68; H2 0.32 0.58 2.46; H3 -1.59 0.20 2.31; N4 0.09 -1.42 2.01; H5 0.98 -1.63 2.47; H6 -0.68 -1.69 2.64; Cl7 -2.74 0.02 3.05; Cu(s) -1.24 0.27 0.02; Cu(s) 1.30 0.27 0.08; Cu(s) 0.02 -2.12 0.07"}}, "notes": ["In rev-vdW-DF2, r²SCAN+rVV10, optB88-vdW the top lies below the reactants or the products, so the barrier is only the rise to the higher of those."], "notes_on_the_results": {"doubts": ["The minimum just after the top lies 0.20 eV below the products apart, so the way back from there is that much higher.", "The minimum just before the top, with the reactants side by side, lies 0.18 eV below them apart, so the barrier from there is that much higher."]}, "run_times": ["a search for a fragment's poses with the learned potential PET-MAD (70 atoms): 103 s on 16 vCPUs (Intel Xeon).", "a search for a step's saddles with the learned potential PET-MAD (71 atoms): 963 s on 16 vCPUs (Intel Xeon).", "rev-vdW-DF2 search for a saddle and its ends in our DFT code, with the learned potential PET-MAD choosing the steps, 2 runs (71 atoms): 640 to 899 s each on 16 vCPUs (AMD EPYC, Intel Xeon).", "rev-vdW-DF2 relaxation of a slab in our DFT code (64 atoms): 33 s on 16 vCPUs (AMD EPYC).", "rev-vdW-DF2 single point on a slab in our DFT code, with a search for lower electronic states, 3 runs (64 to 71 atoms): 61 to 339 s each on 16 vCPUs (AMD EPYC, Intel Xeon).", "r²SCAN+rVV10 single point on a slab in our DFT code, with a search for lower electronic states, 2 runs (64 to 71 atoms): 156 to 227 s each on 16 vCPUs (AMD EPYC).", "optB88-vdW single point on a slab in our DFT code, with a search for lower electronic states, 2 runs (64 to 71 atoms): 51 to 63 s each on 16 vCPUs (AMD EPYC).", "RPBE single point on a slab in our DFT code, with a search for lower electronic states, 2 runs (64 to 71 atoms): 42 to 66 s each on 16 vCPUs (AMD EPYC).", "searches for saddles and their ends with a learned potential, and not DFT (71 atoms): 23 s on one shared H100.", "rev-vdW-DF2 force constants of an adsorbate by finite differences in our DFT code, 2 runs (71 atoms): 198 to 709 s each on 16 vCPUs (AMD EPYC, Intel Xeon)."]}